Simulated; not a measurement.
{"formula": "MnSeO4", "space_group": "Pnma", "property": "refractive index and optical absorption", "method": {"name": "r²SCAN+U by independent particles, moved to HSE06's gap, without excitons, local fields, phonons or spin–orbit coupling", "program": "dft", "known_error": "We have no test on magnets, and in our tests on 54 other crystals with direct gaps over 1.2 eV, it missed the refractive index measured below the gap by 3% on average."}, "notes": ["In a magnet one shift for all transitions is crude, and those within an ion's own shell, which colour many such crystals, are missing.", "The onsets share the error of HSE06's gap. In our tests on eight chalcogenides of divalent manganese, HSE06 missed the measured gap by 0.3 eV on average, and was about 1 eV too narrow in the one oxide.", "The remaining notes are on the crystal's structure and ground state.", "In our tests on oxides of divalent Mn or Ni, the gap in r²SCAN with a U was mostly too narrow, by up to 1.8 eV.", "r²SCAN+U can choose the wrong magnetic order, or give one to a crystal that really has none."], "values": {"refractive_index_at_long_wavelengths": 1.79, "electronic_permittivity": 3.2, "refractive_index_at_589_nm": 1.82, "refractive_index_at_589_nm_by_polarisation": {"along a": 1.82, "along b": 1.83, "along c": 1.82}, "birefringence_at_long_wavelengths": 0.014, "birefringence_at_589_nm": 0.011, "abbe_number": 35, "onset_of_direct_absorption_at_1_per_μm_eV": 4.28, "onset_above_band_gap_eV": 0.61, "onset_of_direct_absorption_at_10_per_μm_eV": 4.97, "direct_absorption_at_589_nm_per_μm": 0, "efficiency_of_an_ideal_solar_cell_0.5_μm_thick_by_direct_absorption_percent": 0.0}, "structure": {"cell": {"a": 9.292, "b": 7.007, "c": 4.998}, "sites": [["Mn", "4a", 0, 0, 0], ["Se", "4c", 0.181, 0.25, 0.4815], ["O", "4c", 0.1236, 0.25, 0.7954], ["O", "4c", 0.3603, 0.25, 0.4575], ["O", "8d", 0.1263, 0.0541, 0.3363]], "relaxed_in": "r²SCAN+U (U = 1.7 eV on Mn)", "starting_structure": "a measured one from the Crystallography Open Database"}, "ground_state": {"method": "r²SCAN+U", "program": "dft", "energy_above_hull_meV_per_atom": 61, "magnetic_order": "antiferromagnetic"}, "notes_on_the_results": {"notes": ["Every transition is moved up by 1.11 eV, which makes the least direct gap 3.78 eV, as in HSE06. The band gap in HSE06 is 3.67 eV, and without phonons nothing is absorbed between the two.", "The transition across r²SCAN+U's least direct gap, at Γ, is forbidden or nearly so: its Kane energy 2|p|²/m is under 0.01 eV. The first transition at that point whose mean Kane energy is 1 eV or more lies 2.33 eV higher.", "Direct absorption that is under 1 per μm, but can still matter in a thick piece, begins at the least direct gap of 3.78 eV.", "The polarisations' onsets lie close together: their spread, from where one reaches 1 per μm to where all do, is 0.08 eV.", "Up to 11 eV, the mean ε₂, smoothed, has peaks of 1.4 at 5.6 eV, 2.1 at 7.1 eV and 3.5 at 10.5 eV."]}, "run_times": {"this_property": ["HSE06 single point with band energies (24 atoms, 45 k-points, bands at 3 k-points, spin-polarised): 1.8 min on 16 vCPUs (AMD EPYC).", "r²SCAN+U single point with independent-particle optics, 2 runs (24 atoms, 120 k-points, spin-polarised): 45 s (1 k-point for the optics, 58 empty bands) and 16 min (91 empty bands) on 16 vCPUs (AMD EPYC).", "Together these used 4.9 vCPU-hours."]}}